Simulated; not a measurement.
{"formula": "Ba2Cu2Ga", "space_group": "R-3m", "property": "plasma frequency and Fermi velocity", "method": {"name": "r²SCAN+rVV10", "program": "The DFT code and BoltzTraP2 26.3.1", "known_error": "In our tests on 28 metals, its plasma frequencies missed the measured ones by 13% in the median and were mostly too high, most of all in the magnets Fe and FeSn, at 1.7 and 2.6 times the measured."}, "notes": ["BoltzTraP2 interpolated the bands from 1008 irreducible k-points. The sums over the Fermi surface are at 300 K, without spin–orbit coupling. The plasma frequency is Drude's, unscreened. All electrons are taken to have one mean free path λ, which isn't calculated. Correlations that make electrons heavier are left out.", "These are the figures of the magnetic order that is given, and can change much with that order."], "caution": "The crystal's structure or ground state is in some doubt; see the notes after the results.", "structure": {"cell": {"a": 4.278, "c": 28.274}, "sites": [["Ba", "6c", 0, 0, 0.4285], ["Cu", "6c", 0, 0, 0.3199], ["Ga", "3a", 0, 0, 0]], "relaxed_in": "r²SCAN+rVV10", "starting_structure": "a calculated one from the Alexandria database"}, "values": {"plasma_frequency_eV": 3.79, "rms_fermi_velocity_1e5_m_per_s": 5.43, "resistivity_times_mean_free_path_1e-16_ohm_m2": 20.8, "lowest_plasma_frequency_eV": 2.33, "highest_plasma_frequency_eV": 4.33, "resistivity_times_mean_free_path_along_best_axis_1e-16_ohm_m2": 16.9, "resistivity_times_mean_free_path_along_worst_axis_1e-16_ohm_m2": 38.0, "spin_polarisation_of_current_percent": -1}, "ground_state": {"method": "r²SCAN+rVV10", "program": "dft", "energy_above_hull_meV_per_atom": 29, "magnetic_order": "ferromagnetic", "kind_of_order_is_decided_in_this_method": false}, "notes_on_the_results": {"notes": ["The plasma frequency is 4.33 eV in the ab plane and 2.33 along c, with a root mean square of 3.79.", "The resistivity times λ is 16.9 × 10⁻¹⁶ Ω m² in the ab plane and 38.0 along c, with a harmonic mean of 20.8.", "The mean plasma frequency is 2.66 eV for the majority spin and 2.70 eV for the minority spin, which add in squares. In these sums the two spins have 0.26 and 0.30 states per eV and atom, with root-mean-square velocities of 5.61 and 5.26 × 10⁵ m/s. With one relaxation time, the current's spin polarisation is 1%, in favour of the minority spin.", "The remaining notes are on the crystal's structure and ground state.", "An estimate puts this formula's other structure higher. It rests on a stored DFT result in the DFT code's r²SCAN, shifted by a fit to the scale of the DFT code's r²SCAN+rVV10. Only the shift depends on a structure that a learned potential relaxed.", "The magnetic order is undecided, since no order with opposed spins was tried. DFT often gives a metal weak moments that the real one lacks, so this one's may not be real."]}, "run_times": {"this_property": ["r²SCAN+rVV10 single point with band energies, 7 runs (5 atoms, 722 k-points, spin-polarised): from 13 s (bands at 66 k-points) to 35 s (bands at 1,008 k-points) on 16 vCPUs (AMD EPYC), summing to 2.7 min.", "BoltzTraP2, band interpolation and Boltzmann transport, 4 runs (5 atoms): from 6 s (8 bands, 66 irreducible k-points) to 12 s (9 bands, 1,008 irreducible k-points) on 4 vCPUs (Intel Xeon), summing to 35 s.", "Together these used 45 vCPU-minutes."]}}